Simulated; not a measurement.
{"fragment": "SiH3CH3", "formula": "SiCH6", "covered_by": "Ta*, 27 in the cell, or 17.7 a nm²", "face": "TaSi₂(10-12)", "about": "Part of a network of reactions for the thermal atomic layer deposition of TaSi2 on itself. The slab was cut from the crystal at rev-vdW-DF2's lattice (a = 4.800, c = 6.586 Å), and is 7.6 Å thick, with its lowest 52% of atoms held and Si outermost. In rev-vdW-DF2 it had the lowest surface energy of 24 endings of 6 low-index faces that aren't polar, each in its smallest cell, at chemical potentials midway between those of the film's equilibria with its two neighbouring solids. In rev-vdW-DF2's tests of this slab with Cl, CO and an adatom, a finer k-mesh than the energies' moved an energy of adsorption by up to 0.009 eV (0.6%), a wider cell (where the site was the same) by 0.01 eV (0.7%), and more held layers by 0.06 eV (3.8%), where the percentages are of those energies' mean size.", "method": "Plane-wave PAW DFT in our DFT code. rev-vdW-DF2 made the structures and vibrations, from starts that learned potentials proposed, and r²SCAN+rVV10, optB88-vdW and RPBE are single points on those structures. optB88-vdW is close kin to rev-vdW-DF2, so their agreement shows little. RPBE has no dispersion, so it binds large fragments too weakly, to the slab and to each other. A star marks what is adsorbed. Energies are electronic, with no zero-point energy unless they say so. PET-MAD ran with D3 dispersion. The slab is Ta27Si60, with its lowest 45 atoms held, in a cell of 1.53 nm² by 27.5 Å, with a dipole correction. Its k-mesh is 2×2 shifted for structures and 3×3 shifted for energies, which are extrapolated from a Gaussian smearing of 0.2 eV. Each energy had a search for lower electronic states. rev-vdW-DF2's also tested for a magnet, and the other methods have spin only where it found one. In a bond or a structure the slab's atoms are marked (s) and the layer's (l), and z is from the slab's highest atom under the layer alone. Atoms count as bonded within 1.22 times the sum of their covalent radii plus 0.1 Å, and hollows of different stacking aren't told apart. Wavenumbers are with the slab held still, so by the reduced mass the stretch of a bond to one of its atoms is too low, by up to about half where that atom is much the lighter. The layer is held still too, so the stretch of a heavy atom's bond to one of its light atoms can be several times too low. The layer serves as the surface. Its atoms stay near their places in the lowest arrangement found in which all touch the slab, and none of the slab's moves by over about 1.8 Å. Each energy is taken against that layer alone. Whatever the equation names is added to the whole layer. Whether such a layer would form, or last at a process's temperature, isn't tested here.", "the_layer_alone_in_rev-vdW-DF2": {"copies_by_their_bonds": {"Ta to 1 Si": 9, "Ta to 3 Si and 1 Ta": 4, "Ta to 3 Si and 2 Ta": 3, "Ta to 2 Si and 1 Ta": 3, "Ta to 4 Si and 3 Ta": 3, "Ta to 5 Si and 2 Ta": 3, "Ta to 2 Si": 2}, "contacts_of_bonding_length_between_copies": {"Ta–Ta": 88}, "it_rebuilds_the_face": "It moves atoms of the slab by up to about 1.7 Å."}, "known_errors": ["Against 9 binding energies of H, O and small molecules on Ru, Rh and Ir, derived from measurements, the mean absolute error was 0.33 eV (29% of the mean size) in rev-vdW-DF2, 0.49 (43%) in r²SCAN+rVV10, 0.33 (29%) in optB88-vdW and 0.29 (25%) in RPBE. In rev-vdW-DF2, all of them were too strong. RPBE's error is mostly that of NH₃ and two alkanes, which it binds too weakly or not at all. In rev-vdW-DF2, 7 differences between them of over 0.2 eV (0.61 on average) were 25% off, and 100% had the right sign. So rev-vdW-DF2 missed our pass mark (0.2 eV and 25%, with differences under 50% off and 85% right in sign). Trends between faces are barely tested. No measured case had a halogen, a precursor or a large ligand, or was on Mo or a compound.", "That check is of clean faces. Among spectators only two values were checked, water's binding among O on Ru and CO's barrier to burning among O on Rh (with 0.44 of a layer, against the measured 0.5), and the mean absolute error was 0.18 eV (20% of the mean size) in rev-vdW-DF2, 0.33 (37%) in r²SCAN+rVV10, 0.18 (21%) in optB88-vdW and 0.27 (30%) in RPBE. These are too few for a pass.", "A lower arrangement may exist. A fragment that is no step's reactant has seldom had such a start.", "Of 161 random states and tops on covered faces, a search twice as long from another seed found one lower by over 0.1 eV for 29 (18%), by 1.12 eV at most, and only a higher one for 25. It found one for 1 of the 2 that had none.", "In 14 random cases with no spin in the narrower cells, VASP's r²SCAN+rVV10 gave the saddles' heights over their two ends within 0.008 eV of this program's on average (1.0% of their mean size), and 0.04 eV at worst."], "search": "The learned potential PET-MAD relaxed 40 starts, and then 16 changes to the lowest. The starts brought the free molecule down onto the layer, and as that could bond its centre to the surface, 24 more were docked. Another learned potential relaxed the lowest again, with more starts. DFT relaxed 3 of the proposed structures.", "reaction": "SiH3CH3(g) → SiH3CH3*", "its_energy_eV": {"covered": {"r²SCAN+rVV10": -3.3, "optB88-vdW": -2.75, "RPBE": -2.31, "signs": "agree"}}, "in_rev-vdW-DF2": {"bonded": "Si to 4 Ta; H to 1 Ta (×3)", "bonds_to_the_slab_Å": {"Si5–Ta(l)": [2.6, 2.63, 2.66, 3.23], "H6–Ta(l)": [1.89], "H7–Ta(l)": [1.89], "H8–Ta(l)": [1.94]}, "own_bonds_Å": {"C1–H2": 1.1, "C1–H3": 1.1, "C1–H4": 1.1, "C1–Si5": 1.88, "Si5–H6": 1.75, "Si5–H7": 1.74, "Si5–H8": 1.72}, "bader_charge_e": -1.01, "bader_charges_e": {"C1": -0.7, "H2": 0.02, "H3": 0.02, "H4": 0.01, "Si5": 1.39, "H6": -0.58, "H7": -0.58, "H8": -0.59}, "work_function_eV": {"the_layer_alone": 4.36, "with_it": 4.25}, "wavenumbers_cm-1": "96 104 135 217 238 270 362 486 610 702 746 768 954 1049 1113 1234 1395 1400 1405 1501 1522 2942 3018 3037", "structure_Å": "C1 0.00 0.00 5.72; H2 0.83 -0.36 6.35; H3 -0.34 0.97 6.10; H4 -0.83 -0.72 5.80; Si5 0.54 0.15 3.93; H6 1.55 -1.27 4.03; H7 -0.76 1.23 3.54; H8 1.72 1.38 4.19; Ta(l) -1.06 -2.05 2.20; Ta(l) 1.62 -1.40 2.15; Ta(l) 2.20 1.47 2.32; Ta(l) -0.44 1.10 1.68"}, "notes": ["On the clean face it relaxed to SiHCH3* + 2 H*."], "doubts": ["Some of these results are doubtful; see the notes after them."], "notes_on_the_results": {"doubts": ["On PET-MAD 33 of 40 starts of SiH3CH3* broke up, so it may split as it lands. Its state is only the lowest that stayed whole."]}, "run_times": ["a search for a fragment's layers with the learned potential PET-MAD (117 atoms): 2,686 s on 16 vCPUs (AMD EPYC).", "anneals by molecular dynamics, and relaxations with a learned potential, and not DFT (114 atoms): 105 s on one shared H100.", "relaxations with a learned potential, and not DFT, 2 runs (114 to 122 atoms): 2 to 15 s each on one shared H100.", "rev-vdW-DF2 relaxation of a slab in our DFT code, 7 runs (114 to 122 atoms): 230 to 1,649 s each on 16 vCPUs (AMD EPYC, Intel Xeon).", "rev-vdW-DF2 single point on a slab in our DFT code, with a search for lower electronic states, 2 runs (114 atoms): 65 to 702 s each on 16 vCPUs (AMD EPYC).", "a search for a fragment's poses with the learned potential PET-MAD (122 atoms): 665 s on 16 vCPUs (AMD EPYC).", "a run of our DFT code that needed more memory, 2 runs (114 to 122 atoms): 266 to 699 s each on 16 vCPUs (AMD EPYC, Intel Xeon).", "rev-vdW-DF2 single point on a slab in our DFT code, with a search for lower electronic states, 2 runs (114 to 122 atoms): 350 to 359 s each on 32 vCPUs (AMD EPYC).", "r²SCAN+rVV10 single point on a slab in our DFT code, with a search for lower electronic states, 2 runs (114 to 122 atoms): 421 to 786 s each on 16 vCPUs (AMD EPYC, Intel Xeon).", "optB88-vdW single point on a slab in our DFT code, with a search for lower electronic states, 2 runs (114 to 122 atoms): 435 to 466 s each on 16 vCPUs (Intel Xeon).", "RPBE single point on a slab in our DFT code, with a search for lower electronic states, 2 runs (114 to 122 atoms): 153 to 189 s each on 16 vCPUs (AMD EPYC).", "rev-vdW-DF2 force constants of an adsorbate by finite differences in our DFT code, 2 runs (122 atoms): 730 to 1,039 s each on 16 vCPUs (AMD EPYC)."]}